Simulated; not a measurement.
{"formula": "V5W2Mo", "space_group": "I4/mmm", "property": "magnetic moments under pressure", "method": {"name": "r²SCAN, from cells of slightly less and more volume with the shape and atoms relaxed, at 0 K", "program": "dft", "known_error": "In our tests of r²SCAN on three strongly magnetic metals, the net moment's fall with pressure was within 12% of the measured one in two of them, but three times too small in YFe₂, and in 29 crystals whose d ln m/d ln V was 1 or more, another meta-GGA found no magnetic order in half, and typically differed by a factor of two in the rest."}, "notes": ["The values leave out spin–orbit coupling.", "The remaining notes are on the crystal's structure and ground state.", "r²SCAN can give a metal moments that are too large, or that the real one lacks, and can choose the wrong order."], "caution": "The crystal's structure or ground state is in some doubt; see the notes after the results.", "structure": {"cell": {"a": 4.311, "c": 12.164}, "sites": [["V", "2a", 0, 0, 0], ["V", "8g", 0, 0.5, 0.1236], ["W", "4e", 0, 0, 0.2469], ["Mo", "2b", 0, 0, 0.5]], "relaxed_in": "r²SCAN", "starting_structure": "a calculated one from the Alexandria database"}, "values": {"log_moment_slope_with_log_volume": 24.6, "hydrostatic_bulk_modulus_GPa": 215}, "ground_state": {"method": "r²SCAN", "program": "dft", "energy_above_hull_meV_per_atom": 10, "magnetic_order": "antiferromagnetic", "kind_of_order_is_decided_in_this_method": false}, "notes_on_the_results": {"notes": ["With 2% less and more volume (steps of 0.02 in ln V), and the shape and atoms relaxed, in the same magnetic order, the pressure changes by +4.48 and −4.10 GPa, which is a bulk modulus of 215 GPa. Each 1% of volume changes a by 0.34% and c by 0.33%.", "The integral of the spin density's size, which is 0.15 μB per atom, changes by −59.26% when squeezed and by +39.18% when stretched, so d ln m/d ln V is 24.61.", "The remaining notes are on the crystal's structure and ground state.", "The magnetic order is undecided, since the lowest states are too close to rank with confidence.", "In its magnetic order, a distortion strains the crystal by up to 0.3%, which is averaged out in the structure that is given."]}, "run_times": {"this_property": ["r²SCAN relaxation in a fixed cell, 11 runs (16 atoms, 450 k-points, spin-polarised): from 57 s to 3.0 min (both of those: 3 steps) on 16 vCPUs, summing to 24 min."]}}